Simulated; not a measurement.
{"material": "amorphous SiO₂/largely crystalline HfO₂ with an oxide layer of 75% Zr and 25% Pb", "family": "dipole layers between amorphous silica and largely crystalline hafnia", "design": {"dopant": "Zr", "codopant": "Pb", "share": 25}, "added_cations_1e14_per_cm2": {"Pb": 1.81, "Zr": 5.44}, "method": "Learned potentials made this structure. NEP89 quenched the two films, and PET-MAD relaxed them, and then, with every mass set to 25 u, melted the middle of the stack at 5000 K, held it at 3200 K for 4.5 ps, cooled it to 1400 K in 9 ps and then to 100 K, and relaxed it. r²SCAN at 500 eV (PAW, Γ point, dipole correction) then relaxed it for up to 12 steps, towards 0.12 eV/Å. Atoms tagged 0 stayed where the potentials put them, and those tagged 2 moved as one body. The undoped stacks' and crystalline oxides' values were calculated beforehand in the DFT code, with the same PAW files. A threshold shift is the vacuum step of a blank, which is the same stack with a layer of HfO₂, less this stack's.", "check_against_measurements": "This method missed its check: for six elements, differences between mean shifts were 0.32 V off, where 0.25 was allowed and predicting no change gives 0.44. That supports a large change's direction, and not its size. The other quantities are unchecked. No measured shift was compared for Pb. No measured shift was compared for Zr.", "limits": "There is no silicon channel, gate metal or fixed charge, and the layer was put at the interface by hand. The potentials have no explicit long-range electrostatics. PET-MAD's energies favour large dipoles more than r²SCAN's do, so it probably exaggerates differences between layers. The slab's free faces can set its gap. The melt's height is fixed by an assumed volume for each oxide, which the added thickness mostly repeats.", "note": "This is one small glass. Its step scatters from glass to glass by 0.6 to 1.2 V, depending on the layer, so only the mean of many is a prediction. A state's shares are as the DFT code divides it among the atoms, and another division would give other shares.", "zero_of_the_shifts": "The blank only adds HfO₂ to HfO₂, which should shift nothing, yet its vacuum step lies 0.26 ± 0.05 V from that of the stack with no layer, for an unknown cause. So the zero of these shifts is unsure by about that much, and those from the blank were mostly more negative than the measured ones. This layer's mean shift is negative from the blank and positive from the stack with no layer, so the calculation doesn't show which way it moves a threshold.", "threshold_shift_of_all_cells_V": {"mean": -0.246, "standard_error": 0.059, "cells": 128, "mean_from_the_stack_with_no_layer": 0.019}, "r2SCAN": {"vacuum_step_hafnia_less_silica_eV": -0.791, "slab_gap_eV": 3.361, "highest_filled_state_shares": {"O": 0.94, "Si": 0.01, "Hf": 0.02, "Pb": 0.0, "Zr": 0.02}, "lowest_empty_state_shares": {"O": 0.42, "Si": 0.01, "Hf": 0.03, "Pb": 0.16, "Zr": 0.38}, "threshold_shift_V": 0.024, "largest_force_left_eV_per_angstrom": 0.101, "dopants": {"Pb": {"effective_coordination_number": 4.59, "oxygen_bond_angstrom": 2.459, "share_of_its_oxygens_on_Si": 0.5, "share_of_its_oxygens_on_Hf": 0.33}, "Zr": {"effective_coordination_number": 5.11, "oxygen_bond_angstrom": 2.066, "share_of_its_oxygens_on_Si": 0.25, "share_of_its_oxygens_on_Hf": 0.58}}, "Si_O_Si_bridges": 45, "oxygens_on_one_Si": 6, "O_O_bonds": 0}, "structure_from_the_learned_potentials": {"cell_angstrom": [10.5, 10.5, 29.0], "elements": "O Si Si O O Si Si O O Si O O O O O O Si Si O O O O O Si O O O O O Si O O Si Si Si O O O O O Si O Si O O Si O Si O O O O O O Si Si Si O Si O Si O O O O O Si Si Si O O O O O Hf O O O O O Hf O Hf O Hf O O O O Hf O O O O O Hf O Hf Hf O Hf O O Hf Hf O O O O Hf O O Hf O O Hf Hf O Hf Hf O Hf Hf O O O Hf O O O O Hf O Hf O O Hf Hf O O O O O O Pb Zr O O Zr Zr Zr O Zr O O O O O O O O O O Zr Pb O", "tags": "1000100101101101111100110000111110100111001011001001100111001011001001112222122121212212112222211222212112121122122112121111112121122112221111111111111111111111111111", "positions_angstrom": [[10.488, 3.622, 12.358], [0.858, 0.258, 6.39], [0.683, 7.931, 6.042], [0.767, 7.976, 7.673], [6.552, 2.041, 12.991], [5.648, 7.048, 6.297], [1.409, 3.101, 6.456], [3.463, 7.24, 13.921], [6.904, 7.275, 5.245], [2.729, 2.171, 11.83], [10.289, 9.791, 12.339], [8.52, 2.298, 7.918], [4.314, 2.326, 11.608], [5.463, 0.083, 11.635], [2.857, 6.079, 7.762], [2.194, 0.642, 12.09], [1.964, 7.152, 13.252], [5.793, 1.68, 11.6], [9.198, 7.571, 10.984], [2.047, 8.156, 9.562], [10.346, 3.455, 6.197], [1.143, 9.414, 5.508], [2.37, 3.142, 13.088], [9.415, 9.174, 11.111], [4.306, 6.373, 5.641], [8.108, 4.556, 6.696], [7.948, 8.412, 7.329], [8.141, 2.042, 5.445], [7.907, 9.732, 11.307], [7.654, 2.601, 9.329], [8.684, 5.111, 11.368], [10.435, 4.082, 9.681], [5.294, 6.666, 11.268], [8.178, 8.204, 5.709], [6.35, 9.425, 10.958], [1.36, 10.481, 7.913], [1.685, 6.778, 5.515], [2.005, 2.671, 10.498], [6.292, 9.328, 9.34], [2.009, 8.507, 12.328], [8.206, 0.493, 5.998], [6.148, 6.028, 7.445], [9.602, 3.837, 11.04], [6.993, 0.261, 7.093], [1.769, 5.699, 12.545], [1.346, 9.941, 12.805], [1.627, 2.932, 8.042], [8.802, 3.104, 6.521], [10.192, 9.606, 9.738], [5.395, 8.51, 7.026], [6.852, 3.969, 8.947], [8.679, 2.593, 10.601], [4.144, 6.761, 10.129], [9.749, 0.4, 6.512], [2.838, 5.842, 6.168], [1.5, 3.775, 9.446], [8.295, 6.344, 10.423], [5.052, 5.678, 12.493], [6.639, 9.308, 7.762], [1.596, 1.596, 5.822], [1.202, 4.293, 13.208], [2.412, 4.269, 5.883], [5.604, 8.218, 11.803], [6.458, 1.772, 10.087], [9.667, 7.594, 5.519], [8.064, 9.692, 5.004], [2.742, 6.645, 9.305], [0.899, 9.18, 8.764], [7.376, 5.182, 8.014], [8.497, 6.041, 8.84], [6.698, 6.48, 10.492], [2.126, 5.221, 9.841], [4.565, 6.547, 22.185], [4.235, 8.296, 23.996], [3.086, 10.047, 23.57], [7.043, 4.797, 23.95], [8.145, 9.663, 17.926], [9.488, 8.3, 23.993], [7.086, 10.05, 21.99], [6.021, 3.012, 18.479], [0.422, 1.297, 22.464], [0.666, 4.795, 20.341], [5.679, 4.796, 22.471], [9.816, 5.4, 16.564], [3.089, 3.046, 23.568], [1.791, 4.802, 23.946], [7.932, 1.013, 16.04], [7.092, 6.541, 21.988], [6.344, 5.833, 18.012], [7.134, 9.869, 19.908], [4.562, 3.047, 22.177], [4.561, 10.049, 22.185], [9.813, 6.55, 22.18], [1.79, 1.297, 23.936], [9.487, 4.802, 23.996], [1.833, 10.25, 19.829], [2.882, 10.374, 17.795], [8.342, 6.547, 23.573], [5.677, 1.299, 22.475], [9.485, 1.293, 23.992], [8.34, 3.048, 23.578], [5.254, 8.734, 16.07], [1.837, 3.051, 21.984], [2.007, 3.09, 19.83], [4.712, 4.746, 18.744], [7.092, 3.047, 21.992], [5.885, 4.884, 20.372], [9.813, 3.051, 22.188], [0.726, 1.44, 20.349], [9.274, 1.142, 17.662], [9.806, 10.047, 22.175], [7.046, 8.296, 23.942], [9.985, 4.781, 18.624], [1.837, 10.044, 21.983], [1.841, 6.546, 21.983], [7.474, 2.911, 19.86], [7.263, 6.509, 19.879], [4.231, 1.301, 23.996], [3.953, 8.484, 17.808], [3.089, 6.546, 23.571], [3.212, 1.299, 19.976], [4.669, 1.427, 18.598], [2.218, 6.636, 19.896], [3.54, 3.109, 18.217], [3.195, 4.8, 20.133], [0.26, 10.117, 18.462], [0.428, 4.801, 22.469], [2.486, 8.12, 16.547], [1.794, 8.299, 23.94], [1.012, 3.533, 18.112], [0.681, 8.279, 20.31], [8.34, 10.046, 23.572], [7.043, 1.301, 23.951], [9.895, 8.219, 18.671], [8.462, 8.319, 20.133], [4.233, 4.793, 23.991], [0.426, 8.3, 22.465], [5.675, 8.298, 22.472], [3.082, 8.553, 19.691], [5.905, 1.241, 20.314], [5.962, 8.152, 20.302], [8.357, 1.073, 19.637], [0.311, 1.152, 16.427], [3.781, 6.55, 18.425], [2.211, 3.039, 16.069], [1.214, 9.817, 16.415], [7.559, 3.84, 15.746], [4.892, 3.627, 14.855], [1.128, 6.356, 16.102], [4.668, 5.57, 14.53], [6.445, 2.445, 15.021], [8.859, 3.06, 18.204], [6.588, 10.093, 16.654], [1.647, 10.095, 14.391], [6.398, 6.32, 15.169], [0.824, 7.283, 14.365], [8.438, 4.736, 20.055], [5.35, 1.189, 16.389], [5.565, 9.982, 18.421], [0.88, 4.511, 14.75], [8.66, 6.586, 18.323], [3.021, 5.418, 15.902], [10.376, 8.338, 16.626], [7.718, 5.628, 16.483], [4.284, 9.292, 13.936], [0.859, 6.547, 18.367]]}, "structure_after_r2SCAN": {"cell_angstrom": [10.5, 10.5, 29.0], "elements": "O Si Si O O Si Si O O Si O O O O O O Si Si O O O O O Si O O O O O Si O O Si Si Si O O O O O Si O Si O O Si O Si O O O O O O Si Si Si O Si O Si O O O O O Si Si Si O O O O O Hf O O O O O Hf O Hf O Hf O O O O Hf O O O O O Hf O Hf Hf O Hf O O Hf Hf O O O O Hf O O Hf O O Hf Hf O Hf Hf O Hf Hf O O O Hf O O O O Hf O Hf O O Hf Hf O O O O O O Pb Zr O O Zr Zr Zr O Zr O O O O O O O O O O Zr Pb O", "tags": "1000100101101101111100110000111110100111001011001001100111001011001001112222122121212212112222211222212112121122122112121111112121122112221111111111111111111111111111", "positions_angstrom": [[10.462, 3.556, 12.32], [0.858, 0.258, 6.39], [0.683, 7.931, 6.042], [0.767, 7.976, 7.673], [6.58, 2.063, 12.879], [5.648, 7.048, 6.297], [1.409, 3.101, 6.456], [3.455, 7.179, 13.734], [6.904, 7.275, 5.245], [2.722, 2.136, 11.758], [10.272, 9.78, 12.299], [8.52, 2.298, 7.918], [4.303, 2.266, 11.545], [5.488, 0.052, 11.632], [2.857, 6.079, 7.762], [2.16, 0.608, 11.93], [1.951, 7.104, 13.094], [5.79, 1.648, 11.534], [9.245, 7.517, 10.969], [2.07, 8.188, 9.534], [10.346, 3.455, 6.197], [1.143, 9.414, 5.508], [2.356, 3.082, 13.032], [9.409, 9.127, 11.088], [4.306, 6.373, 5.641], [8.108, 4.556, 6.696], [7.948, 8.412, 7.329], [8.141, 2.042, 5.445], [7.893, 9.64, 11.301], [7.628, 2.582, 9.306], [8.652, 5.068, 11.352], [10.376, 4.023, 9.652], [5.29, 6.625, 11.199], [8.178, 8.204, 5.709], [6.331, 9.376, 10.944], [1.36, 10.481, 7.913], [1.685, 6.778, 5.515], [2.018, 2.734, 10.466], [6.284, 9.324, 9.328], [1.961, 8.457, 12.17], [8.206, 0.493, 5.998], [6.148, 6.028, 7.445], [9.559, 3.785, 11.021], [6.993, 0.261, 7.093], [1.733, 5.635, 12.417], [1.354, 9.898, 12.674], [1.627, 2.932, 8.042], [8.802, 3.104, 6.521], [10.169, 9.581, 9.714], [5.395, 8.51, 7.026], [6.852, 3.969, 8.947], [8.626, 2.547, 10.596], [4.135, 6.718, 10.07], [9.749, 0.4, 6.512], [2.838, 5.842, 6.168], [1.454, 3.803, 9.42], [8.31, 6.316, 10.406], [5.051, 5.576, 12.365], [6.639, 9.308, 7.762], [1.596, 1.596, 5.822], [1.195, 4.246, 13.122], [2.412, 4.269, 5.883], [5.559, 8.172, 11.757], [6.422, 1.73, 10.006], [9.667, 7.594, 5.519], [8.064, 9.692, 5.004], [2.715, 6.662, 9.283], [0.899, 9.18, 8.764], [7.376, 5.182, 8.014], [8.518, 6.024, 8.823], [6.717, 6.496, 10.444], [1.994, 5.285, 9.796], [4.535, 6.545, 21.962], [4.205, 8.294, 23.773], [3.056, 10.045, 23.348], [7.014, 4.795, 23.727], [8.169, 9.63, 17.724], [9.458, 8.298, 23.771], [7.057, 10.048, 21.768], [6.01, 3.01, 18.237], [0.393, 1.295, 22.241], [0.643, 4.793, 20.122], [5.65, 4.794, 22.249], [9.797, 5.417, 16.373], [3.06, 3.044, 23.345], [1.762, 4.8, 23.724], [7.928, 1.021, 15.891], [7.062, 6.539, 21.766], [6.315, 5.835, 17.787], [7.136, 9.858, 19.704], [4.533, 3.045, 21.954], [4.531, 10.048, 21.963], [9.784, 6.548, 21.958], [1.76, 1.295, 23.714], [9.457, 4.8, 23.774], [1.824, 10.255, 19.629], [2.89, 10.37, 17.599], [8.313, 6.545, 23.351], [5.648, 1.297, 22.252], [9.455, 1.291, 23.769], [8.311, 3.046, 23.356], [5.271, 8.682, 15.923], [1.807, 3.049, 21.761], [1.994, 3.081, 19.62], [4.68, 4.748, 18.517], [7.063, 3.046, 21.769], [5.854, 4.878, 20.142], [9.783, 3.049, 21.965], [0.698, 1.443, 20.115], [9.292, 1.136, 17.473], [9.777, 10.045, 21.952], [7.016, 8.295, 23.719], [9.962, 4.767, 18.421], [1.807, 10.042, 21.76], [1.812, 6.544, 21.761], [7.446, 2.909, 19.635], [7.227, 6.502, 19.662], [4.202, 1.3, 23.773], [3.966, 8.482, 17.651], [3.059, 6.544, 23.349], [3.197, 1.29, 19.767], [4.665, 1.417, 18.388], [2.201, 6.629, 19.695], [3.525, 3.092, 18.021], [3.172, 4.79, 19.914], [0.26, 10.104, 18.258], [0.398, 4.799, 22.246], [2.516, 8.112, 16.36], [1.764, 8.297, 23.718], [0.994, 3.516, 17.898], [0.655, 8.265, 20.096], [8.311, 10.044, 23.35], [7.013, 1.299, 23.728], [9.87, 8.211, 18.47], [8.442, 8.313, 19.941], [4.204, 4.791, 23.768], [0.397, 8.299, 22.243], [5.645, 8.296, 22.249], [3.055, 8.56, 19.503], [5.892, 1.254, 20.093], [5.93, 8.146, 20.064], [8.332, 1.058, 19.418], [0.308, 1.117, 16.203], [3.775, 6.565, 18.262], [2.232, 2.971, 15.914], [1.228, 9.794, 16.256], [7.583, 3.848, 15.596], [4.883, 3.586, 14.764], [1.135, 6.333, 15.953], [4.664, 5.519, 14.403], [6.472, 2.439, 14.906], [8.859, 3.044, 18.013], [6.617, 10.055, 16.464], [1.72, 10.048, 14.24], [6.39, 6.324, 14.952], [0.824, 7.256, 14.212], [8.408, 4.736, 19.834], [5.354, 1.144, 16.205], [5.579, 9.978, 18.223], [0.91, 4.501, 14.66], [8.636, 6.588, 18.125], [3.053, 5.394, 15.795], [10.394, 8.315, 16.444], [7.71, 5.651, 16.276], [4.236, 9.259, 13.895], [0.852, 6.53, 18.164]]}, "run_times": ["melt and quench of 2 cells with the learned potential PET-MAD, 64 runs (166 atoms): 2,293 to 5,320 s each on 4 vCPUs (AMD EPYC, Intel Xeon).", "r²SCAN relaxation, 128 runs (166 atoms): 128 to 1,080 s each on 16 vCPUs (AMD EPYC, Intel Xeon).", "HSE06 single point, 4 runs (166 atoms): 468 to 737 s each on 16 vCPUs (AMD EPYC, Intel Xeon)."]}